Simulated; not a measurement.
{"formula": "BiTeCl", "space_group": "P6_3mc", "property": "the gap in a hybrid made for molecules, with unscreened exchange at long range", "method": {"name": "a long-range corrected hybrid, starting from the crystal as relaxed in r²SCAN+rVV10", "program": "dft", "settings": {"hybrid": "CAM-B3LYP"}, "run_in": "CAM-B3LYP", "as_run": ["The DFT code calculated the crystal as relaxed in r²SCAN+rVV10, with no atom moved, in CAM-B3LYP, which has 19% exact exchange at short range and 65% at long range, with parameters fitted to molecules."], "in_general": "CAM-B3LYP (Yanai et al., 2004) and LC-ωPBE (Vydrov and Scuseria, 2006) lack a crystal's screening. Spin–orbit coupling and zero-point motion are left out. Allowing for those, in our tests CAM-B3LYP's gaps were 1 to 3 eV too wide in semiconductors and main-group oxides, and LC-ωPBE's 4 to 5, reaching 5 and 7 with partly filled d shells. CAM-B3LYP was within about 1 eV in alkali halides and alkaline-earth fluorides. The DFT code gives the levels and the moments. Our own scripts find the band edges, taking levels between the k-mesh's points from a like hybrid of shorter range.", "caveats": ["Spin–orbit coupling, which is left out, may narrow this gap. In our tests on 266 insulators with bismuth, pooled over methods from PBE and r²SCAN to hybrids and G₀W₀, it took 0.45 eV off the gap in the median, and up to 1.7."]}, "notes": ["The DFT code calculated the crystal as relaxed in r²SCAN+rVV10, with no atom moved, in CAM-B3LYP, which has 19% exact exchange at short range and 65% at long range, with parameters fitted to molecules."], "values": {"band_gap_by_CAM-B3LYP_in_eV": 4.12}, "structure": {"cell": {"a": 4.257, "c": 12.628}, "sites": [["Bi", "2b", "1/3", "2/3", 0], ["Te", "2b", "1/3", "2/3", 0.3619], ["Cl", "2a", 0, 0, 0.1324]], "relaxed_in": "r²SCAN+rVV10", "starting_structure": "a calculated one from the Materials Project"}, "notes_on_the_results": {"notes": ["Band gap (CAM-B3LYP): 4.12 eV, indirect, from a point near k = (0.03, 0.02, 0) to Γ. At their nearest, the two edges' k-points lie 0.09 Å⁻¹ apart. The least direct gap is 4.14 eV, at Γ. Spin–orbit coupling, which is left out, may narrow this gap. In our tests on 266 insulators with bismuth, pooled over methods from PBE and r²SCAN to hybrids and G₀W₀, it took 0.45 eV off the gap in the median, and up to 1.7. r²SCAN+rVV10's own gap is 1.51 eV, and its least direct gap is 1.53 eV. Here k is in the reciprocal axes of the conventional cell."]}, "run_times": {"this_calculation": ["CAM-B3LYP single point (6 atoms, 54 k-points): 42 s on 16 vCPUs (Intel Xeon).", "The DFT code, double-range-separated hybrid single point with band energies (6 atoms, 54 k-points, bands at 2 k-points): 43 s on 16 vCPUs (AMD EPYC).", "Together these used 23 vCPU-minutes."]}}